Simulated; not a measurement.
{"formula": "LiBaB9O15", "space_group": "R-3c", "property": "relaxed structure and ground state", "method": {"name": "PBE", "program": "VASP 6.6.1", "in_general": "The crystal is relaxed with density functional theory in VASP, a plane-wave PAW code, using PBE, a GGA functional, with spin. DFT starts from a learned potential's guess (PET-MAD or PET-OMat) where that lies near the starting structure, and from the starting structure too where the guess goes far. A few collinear magnetic orders are tried wherever a moment survives, and the relaxation keeps the starting symmetry unless such an order lowers it. All this is at 0 K, for perfectly ordered crystals, without zero-point energy, spin–orbit coupling, a Hubbard U or long-range dispersion forces. VASP gives the energies, forces and stresses, and our own optimiser moves the atoms and the cell, with the stress corrected for the finite cutoff."}, "structure": {"cell": {"a": 11.152, "c": 17.231}, "sites": [["Li", "6a", 0, 0, 0.25], ["Ba", "6b", 0, 0, 0], ["B", "18e", 0.4306, 0, 0.25], ["B", "36f", 0.0669, 0.2706, 0.1898], ["O", "18e", 0.1734, 0, 0.25], ["O", "36f", 0.0168, 0.2671, 0.9709], ["O", "36f", 0.1032, 0.5509, 0.795]], "relaxed_in": "PBE", "starting_structure": "a measured one from the Crystallography Open Database", "before_relaxation": {"space_group": "R-3c", "cell": {"a": 10.964, "c": 17.033}, "sites": [["Li", "6a", 0, 0, 0.25], ["Ba", "6b", 0, 0, 0], ["B", "18e", 0.4306, 0, 0.25], ["B", "36f", 0.0646, 0.268, 0.1887], ["O", "18e", 0.1716, 0, 0.25], ["O", "36f", 0.016, 0.2688, 0.9725], ["O", "36f", 0.1067, 0.5514, 0.7933]]}}, "values": {"volume_Å3_per_atom": 11.9, "density_g_per_cm3": 2.59, "formation_energy_eV_per_atom": -2.533, "band_gap_eV": 5.69, "least_direct_gap_eV": 5.69, "magnetic_order": "none"}, "measured": ["The calculation began from the structure of COD 4336051 (Wu et al., Inorganic Chemistry, 2013, doi:10.1021/ic4015465)."], "notes_on_the_results": {"notes": ["Relaxed LiBaB₉O₁₅: space group R-3c, 52 atoms in the primitive cell, 11.90 Å³ per atom, 2.59 g/cm³", "Neighbours: Li has 3 O at 1.93 Å [LiO₃ trigonal plane]. Ba has 12 O (6 at 2.93 and 6 at 3.14 Å). B1 has 4 O (2 at 1.47 and 2 at 1.49 Å). B2 has 3 O (2 at 1.36 and 1 at 1.41 Å). O1 has 2 B at 1.41 Å (120° apart) and 1 Li at 1.93 Å. O2 and O3 have 2 B at 1.36 to 1.49 Å (120 to 122° apart) and 1 Ba at 2.93 to 3.14 Å.", "Formation energy: −2.533 eV per atom, from bcc Li (space group Im-3m), bcc Ba (space group Im-3m), α-rhombohedral B (space group R-3m) and O₂ molecules.", "Magnetism: no moments survive from a start with parallel spins.", "Band gap (PBE): 5.69 eV, direct, at Γ."]}, "run_times": {"this_calculation": ["The learned potential PET-MAD, first guess at the structure, which DFT may not use (52 atoms): 15 s on 4 vCPUs (AMD EPYC).", "VASP, PBE single point, 2 runs (52 atoms): 2.9 min (50 k-points) and 3.1 min (3×3×3 k-mesh, spin-polarised, light settings) on 32 vCPUs (Intel Xeon).", "The learned potential PET-OMat, finite-difference Hessian to precondition DFT's relaxation (52 atoms): 12 s on 4 vCPUs (AMD EPYC).", "VASP, PBE relaxation (52 atoms, 3×3×3 k-mesh, 3 steps): 6.0 min on 32 vCPUs (AMD EPYC).", "VASP, PBE single point with band energies (52 atoms, 3×3×3 k-mesh, bands at 30 k-points): 4.6 min on 32 vCPUs (Intel Xeon).", "Together these used 8.9 vCPU-hours."]}}